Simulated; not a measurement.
{"formula": "Zr6Pd2O", "space_group": "P2_1/c", "property": "Bader charges", "method": {"name": "r²SCAN, with Bader's analysis of the density", "program": "our DFT code", "known_error": "In our tests on over 100 crystals, our DFT code's and VASP's mean charges of an element differed by 0.01 e in the median, and by about 0.3 e at most, in perchlorates, where our DFT code's match a calculation with all the electrons."}, "notes": ["Sites are numbered by element in the order of the structure's list, and are given only where an element's atoms differ by 0.05 e or more.", "A Bader charge is not an oxidation state: in a salt it's usually smaller, and in an alloy it also counts how the atoms share the space.", "Our own script averages the atoms' charges, and gives any maximum of the density on a bond between two like atoms of a non-metal or metalloid to those atoms.", "Electrons between the atoms, as in an electride, count as an atom's unless the density has a maximum there."], "structure": {"cell": {"a": 5.816, "b": 6.33, "c": 10.881, "beta": 119.75}, "sites": [["Zr", "4e", 0.091, 0.0249, 0.2421], ["Zr", "4e", 0.2047, 0.6848, 0.0473], ["Zr", "4e", 0.3798, 0.1911, 0.0458], ["Pd", "4e", 0.3552, 0.1088, 0.7546], ["O", "2a", 0, 0, 0]], "relaxed_in": "r²SCAN", "starting_structure": "a calculated one from the Alexandria database"}, "values": {"mean_charges_e": {"Zr": 0.97, "Pd": -2.15, "O": -1.49}, "charges_of_unlike_sites_e": {"Zr1": 1.11, "Zr2": 0.82, "Zr3": 0.97}, "mean_basin_volumes_Å3": {"Zr": 18.6, "Pd": 25.7, "O": 11.1}}, "ground_state": {"method": "r²SCAN", "program": "our DFT code", "energy_above_hull_meV_per_atom": 76, "magnetic_order": "none"}, "run_times": {"this_property": ["Our DFT code, r²SCAN single point with Bader charges (18 atoms, 280 k-points): 30 s on 16 vCPUs (Intel Xeon)."]}}